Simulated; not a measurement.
{"formula": "Li2In2TeS3", "space_group": "C2", "property": "band gap", "method": {"name": "HSE06, without phonons or spin–orbit coupling, but for the values that name the coupling", "program": "dft", "known_error": "In our tests on 150 semiconductors to which it gave 1 to 4 eV, HSE06 missed the measured gap by 0.3 eV on average, and was up to about 1 eV too narrow in ionic ones."}, "notes": ["The change that spin–orbit coupling makes to the gap is from HSE06 made self-consistent with it.", "In our tests on 16 gaps under 4 eV, HSE06 with the coupling was 0.2 eV narrower than measured on average, and it can be 1 eV narrower in an ionic crystal."], "structure": {"cell": {"a": 12.818, "b": 5.789, "c": 5.956, "beta": 116.59}, "sites": [["Li", "4c", 0.1426, 0, 0.8621], ["In", "4c", 0.127, 0.4575, 0.388], ["Te", "2a", 0, 0.7522, 0], ["S", "2b", 0, 0.2079, 0.5], ["S", "4c", 0.2498, 0.7157, 0.7446]], "relaxed_in": "r²SCAN+rVV10", "starting_structure": "a calculated one, made by putting other elements into a structure from the Materials Project or the Crystallography Open Database and relaxing it with the learned potential PET-OMat"}, "values": {"band_gap_eV": 2.75, "gap_type": "direct", "valence_top_at": "Γ", "conduction_bottom_at": "Γ", "least_direct_gap_eV": 2.75, "band_gap_with_spin_orbit_eV": 2.67, "least_direct_gap_with_spin_orbit_eV": 2.67}, "ground_state": {"method": "r²SCAN+rVV10", "program": "dft", "energy_above_hull_meV_per_atom": 20, "band_gap_eV": 2.24, "band_gap_with_spin_orbit_eV": 2.17, "magnetic_order": "none"}, "run_times": {"this_property": ["HSE06 single point with band energies (8 atoms, 48 k-points, bands at 2 k-points): 17 s on 16 vCPUs (AMD EPYC).", "HSE06 single point (8 atoms, 16 k-points): 7 s on 16 vCPUs (AMD EPYC).", "HSE06+SOC single point (8 atoms, 16 k-points): 28 s on 16 vCPUs (AMD EPYC).", "Together these used 14 vCPU-minutes."]}}